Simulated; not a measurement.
{"formula": "Ag3TaBr2Cl6", "space_group": "C2/m", "property": "Bader charges", "method": {"name": "r²SCAN+rVV10, with Bader's analysis of the density", "program": "our DFT code", "known_error": "In our tests on over 100 crystals, our DFT code's and VASP's mean charges of an element differed by 0.01 e in the median, and by about 0.3 e at most, in perchlorates, where our DFT code's match a calculation with all the electrons."}, "notes": ["Sites are numbered by element in the order of the structure's list, and are given only where an element's atoms differ by 0.05 e or more.", "A Bader charge is not an oxidation state: in a salt it's usually smaller, and in an alloy it also counts how the atoms share the space.", "Our own script averages the atoms' charges, and gives any maximum of the density on a bond between two like atoms of a non-metal or metalloid to those atoms.", "The values leave out spin–orbit coupling.", "The remaining notes are on the crystal's structure and ground state.", "r²SCAN+rVV10 puts Cu's and Ag's filled d levels too high, so such a compound's gap is typically 1 to 2 eV too narrow, and can close."], "structure": {"cell": {"a": 14.534, "b": 7.274, "c": 5.807, "beta": 96.16}, "sites": [["Ag", "2a", 0, 0, 0], ["Ag", "4f", 0.25, 0.25, 0.5], ["Ta", "2d", 0, 0.5, 0.5], ["Br", "4i", 0.1783, 0, 0.2141], ["Cl", "4i", 0.3816, 0, 0.7463], ["Cl", "8j", 0.0791, 0.2683, 0.7289]], "relaxed_in": "r²SCAN+rVV10", "starting_structure": "a calculated one from the Alexandria database"}, "values": {"mean_charges_e": {"Ag": 0.58, "Ta": 2.56, "Br": -0.45, "Cl": -0.57}, "charges_of_unlike_sites_e": {"Ag1": 0.62, "Ag2": 0.56}, "mean_basin_volumes_Å3": {"Ag": 20.9, "Ta": 10.9, "Br": 34.4, "Cl": 27.1}}, "ground_state": {"method": "r²SCAN+rVV10", "program": "our DFT code", "energy_above_hull_meV_per_atom": 36, "magnetic_order": "none"}, "run_times": {"this_property": ["Our DFT code, r²SCAN+rVV10 single point with Bader charges (12 atoms, 120 k-points): 13 s on 16 vCPUs (Intel Xeon)."]}}